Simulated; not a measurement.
{"formula": "FrPdTe", "space_group": "C2/m", "property": "electric field gradients and quadrupole couplings", "method": {"name": "r²SCAN+rVV10", "program": "our DFT code", "known_error": "In our tests on 74 crystals, 83 quadrupole couplings of various elements lay typically 10% from the measured ones, and within 25% four times in five, though small ones can be far off."}, "notes": ["The gradients are for atoms at rest. Vzz is the tensor's principal value of largest size. A coupling is the size of eQVzz/h, for the isotope's tabulated quadrupole moment Q (Stone, IAEA, INDC(NDS)-0833, 2021).", "Spin–orbit coupling is left out, which can move the gradients at and beside Te. In our tests it moved some heavy elements' by next to nothing, and Bi's in Bi₂Se₃ by over half.", "The gradient at Pd is what is left of large parts that cancel. In our repeats of gradients over 0.3 × 10²¹ V/m² that passed our other checks, our DFT code's and VASP's sizes differed by over a quarter at 3 of 36 sites of Pd and 12 of 55 of Pt.", "We haven't compared a gradient at Fr with measurement, so the known error doesn't cover it.", "The remaining notes are on the crystal's structure and ground state.", "Nearly all the compounds of Fr from which the hull is built are copies of like elements' compounds, so a missing competing phase is likelier than usual."], "caution": "Some of these results are doubtful; see the notes after them.", "structure": {"cell": {"a": 14.379, "b": 4.643, "c": 6.875, "beta": 107.3}, "sites": [["Fr", "4i", 0.1053, 0, 0.2969], ["Pd", "4i", 0.2086, 0, 0.8983], ["Te", "4i", 0.3717, 0, 0.2128]], "relaxed_in": "r²SCAN+rVV10", "starting_structure": "a guess, made by putting other elements into another crystal's structure, with its cell estimated from like compounds, by learned potentials and a fit to DFT's volumes"}, "values": {"sites": {"Fr": {"Vzz_1e21_V_per_m2": -11.4, "asymmetry": 0.13}, "Pd": {"Vzz_1e21_V_per_m2": 4.63, "asymmetry": 0.82, "Vzz_axis": "towards a neighbouring Te", "isotope": "105Pd", "quadrupole_coupling_size_MHz": 73.8, "highest_NQR_line_MHz": 20.1}, "Te": {"Vzz_1e21_V_per_m2": -35.9, "asymmetry": 0.13}}}, "ground_state": {"method": "r²SCAN+rVV10", "program": "our DFT code", "energy_above_hull_meV_per_atom": 11, "magnetic_order": "none"}, "notes_on_the_results": {"notes": ["By Löwdin's projections, Pd's d orbitals hold 9.44 electrons, and dxy + dx²−y² − (dxz + dyz)/2 − dz² is +0.16, with z along the axis of Vzz. These counts move charge from anions to cations, so they compare only between sites with like neighbours, and to about 0.03 electron. A positive imbalance makes Vzz more positive, but uneven p orbitals, which aren't counted, often outweigh it.", "At Fr and Te, a coarser mesh of k-points may change the gradient by up to a quarter, or by 0.04 × 10²¹ V/m² where it is small.", "Where the asymmetry is near 1, Vzz's sign and axis say little.", "The remaining notes are on the crystal's structure and ground state.", "The crystal's relaxation began in space group P-1 with 6 atoms in the primitive cell, and ended within 0.03 Å of the higher symmetry of space group C2/m."]}, "run_times": {"this_property": ["Our DFT code, r²SCAN+rVV10 single point with electric field gradients, 2 runs (6 atoms): 44 s (960 k-points) and 2.5 min (1,800 k-points) on 16 vCPUs (Intel Xeon).", "Our DFT code, r²SCAN+rVV10 single point (6 atoms, 432 k-points): 50 s on 16 vCPUs (Intel Xeon).", "Together these used 66 vCPU-minutes."]}}